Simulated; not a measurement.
{"material": "CoAl(110) on HfO₂(111) (baddeleyite structure)", "family": "metal films on oxides and halides", "design": {"metal": "CoAl(110)", "substrate": "HfO2(111)"}, "interface": "CoAl(110) on HfO₂(111) (baddeleyite structure)", "metal_structure": "caesium chloride", "model": "A clean film on a clean face, at 0 K. It is strained to a common cell with at least six of its atoms to a layer, and never to a smaller one or a multiple of that, even where the two lattices match, so it usually meets the face at many different sites. The work of adhesion is the work to part them, or twice the metal's surface energy if that is less. The contact angle follows from it by the Young–Dupré equation.", "method": "r²SCAN+rVV10 with PAW at 450 eV, in the DFT code. The learned potential PET-MAD searched for the face's reconstruction and the film's placing, and DFT relaxed the lowest that it found, with the ceramic's lower half held and the film's outer layers rigid. There is no dipole correction. Each material's crystal and surface energy, and an insulator's band edges, were calculated once beforehand, and aren't among this design's timed runs.", "check_against_measurements": {"summary": "The work of adhesion was compared with published wetting, mostly read at second hand (Harding 1970, Ogino 1973, Li 1992, Gladkikh 2015, and others). Nearly all is of liquid drops, whose works were divided by 0.78, the median ratio of the liquids' measured tensions to the calculated surface energies. On 46 pairs, changes were 0.73 J/m² off, against 0.84 for predicting none, but changes of substrate alone were no better than predicting none, and Fe, Co and Ni on silica came out about 1 J/m² too low. So the least change is supported only for a change of metal. A single contact angle, fitted to all pairs, does better, at 0.60. Pairs that reacted in the laboratory were left out, though some are allowed here, such as Ti on MgO. The angle was not scored, and the height and the barrier are unchecked. Three pairs that were found later, on Y₂O₃ and BaTiO₃, were missed by 0.4 to 0.6 J/m², and leave those figures nearly as they are. Only 16 of the listed crystals were compared, so the rest are unchecked, as are films of Sb, Bi and compounds.", "properties": {"work of adhesion": {"bar": "missed, with an error in a change of 0.73 J/m² where at most 0.45 was allowed, and 73% of signs right where 80% were needed", "least_change_taken_as_resolved": "0.8 J/m²"}}, "failed": {"a work of adhesion's change between two substrates": "an error in a change of 0.68 J/m², against a bar of 0.45 and 0.60 for predicting no change"}}, "warnings": ["The film is perfectly ordered, and none of its elements is let gather at a face. Its contact angle is only formal."], "work_of_adhesion_J_per_m2": 1.4, "work_to_part_J_per_m2": 1.4, "work_to_part_before_sides_relax_J_per_m2": 2.2, "work_to_part_by_PET_MAD_J_per_m2": 0.92, "given_back_as_sides_relax_J_per_m2": {"film": 0.27, "ceramic": 0.53}, "contact_angle_degrees": 118, "metal_surface_energy_J_per_m2": 2.67, "ceramic_surface_energy_mean_of_both_faces_J_per_m2": 1.7, "first_layer_above_highest_ceramic_atom_angstrom": 1.55, "first_layer_to_nearest_ceramic_atom": {"Al–O": {"least_angstrom": 1.88, "mean_angstrom": 2.34, "film_atoms": 9, "film_atoms_near_the_least": 5, "near_means_within_angstrom": 0.35}, "Al–Hf": {"least_angstrom": 2.91, "mean_angstrom": 3.05, "film_atoms": 9, "film_atoms_near_the_least": 7, "near_means_within_angstrom": 0.35}, "Co–O": {"least_angstrom": 1.98, "mean_angstrom": 2.42, "film_atoms": 9, "film_atoms_near_the_least": 6, "near_means_within_angstrom": 0.35}, "Co–Hf": {"least_angstrom": 2.81, "mean_angstrom": 3.03, "film_atoms": 9, "film_atoms_near_the_least": 7, "near_means_within_angstrom": 0.35}}, "in_the_top_angstrom_of_a_cell_of_the_bare_face": "4 O and 1 Hf", "area_angstrom2": 97.4, "film_principal_strains": [0.0334, -0.0673], "angle_as_laid_between_film_shortest_in_plane_bond_and_face_shortest_repeat_degrees": 40.7, "k_mesh": [3, 2, 1], "electron_barrier_with_HSE06_edges_eV": 1.74, "ceramic_HSE06_gap_on_its_mesh_eV": 5.71, "barrier_range_over_the_middle_atoms_eV": 0.96, "barrier_definition": "The bulk's HSE06 conduction edge, lined up on the electrostatic potential at the slab's middle atoms, less the slab's r²SCAN+rVV10 Fermi level. The range is the span of those atoms' line-ups. That span is between single sites of a thin, relaxed slab, and isn't the mean's error. In 173 test designs the innermost atoms alone moved the mean by at most about 0.25 eV.", "bulk_HSE06_and_r2SCAN_edges_seconds_on_16_CPUs": 60, "crystals": ["HfO₂ is indexed in P21/c, with a = 5.092 Å, b = 5.184 Å, c = 5.259 Å, β = 99.3°, as DFT relaxed it.", "CoAl is indexed in Pm-3m, with a = 2.818 Å, as DFT relaxed it. It started from the Materials Project's entry mp-284, which PET-MAD relaxed first."], "structure_relaxed_by_PET_MAD": {"cell_angstrom": [[4.165, 6.702, 0.0], [-10.368, 6.702, 0.0], [0.0, 0.0, 26.503]], "elements": ["O", "O", "O", "O", "O", "O", "O", "O", "Hf", "Hf", "Hf", "Hf", "Hf", "Hf", "Hf", "Hf", "O", "O", "O", "O", "O", "O", "O", "O", "O", "O", "O", "O", "O", "O", "O", "O", "Hf", "Hf", "Hf", "Hf", "Hf", "Hf", "Hf", "Hf", "O", "O", "O", "O", "O", "O", "O", "O", "O", "O", "O", "O", "O", "O", "O", "O", "Hf", "Hf", "Hf", "Hf", "Hf", "Hf", "Hf", "Hf", "O", "O", "O", "O", "O", "O", "O", "O", "Al", "Al", "Al", "Al", "Al", "Al", "Al", "Al", "Al", "Co", "Co", "Co", "Co", "Co", "Co", "Co", "Co", "Co", "Al", "Al", "Al", "Al", "Al", "Al", "Al", "Al", "Al", "Co", "Co", "Co", "Co", "Co", "Co", "Co", "Co", "Co", "Al", "Al", "Al", "Al", "Al", "Al", "Al", "Al", "Al", "Co", "Co", "Co", "Co", "Co", "Co", "Co", "Co", "Co", "Al", "Al", "Al", "Al", "Al", "Al", "Al", "Al", "Al", "Co", "Co", "Co", "Co", "Co", "Co", "Co", "Co", "Co"], "positions_angstrom": [[-7.062, 10.242, 5.5], [-3.96, 3.54, 5.5], [-1.061, 2.864, 5.762], [-4.162, 9.566, 5.762], [1.013, 5.406, 5.832], [-6.254, 5.406, 5.832], [-2.454, 6.222, 6.024], [-5.556, 12.924, 6.024], [2.962, 5.24, 6.432], [-4.305, 5.24, 6.432], [-0.739, 4.831, 6.506], [-3.841, 11.533, 6.506], [-6.043, 9.004, 6.684], [-2.942, 2.302, 6.684], [0.366, 1.568, 6.77], [-2.735, 8.27, 6.77], [-4.638, 7.376, 7.08], [2.629, 7.376, 7.08], [-7.951, 8.268, 7.152], [-0.684, 8.268, 7.152], [-5.757, 10.79, 7.614], [-2.656, 4.088, 7.614], [0.294, 3.426, 7.744], [-2.807, 10.128, 7.744], [-0.493, 5.786, 8.302], [-7.76, 5.786, 8.302], [2.439, 5.121, 8.471], [-4.828, 5.121, 8.471], [0.431, 0.906, 8.705], [-2.67, 7.608, 8.705], [-6.028, 8.54, 8.887], [1.239, 8.54, 8.887], [-7.93, 7.572, 9.251], [-0.664, 7.572, 9.251], [-4.538, 7.081, 9.336], [2.729, 7.081, 9.336], [0.58, 4.411, 9.484], [-6.686, 4.411, 9.484], [-6.376, 10.614, 9.596], [-3.228, 3.933, 9.605], [-8.253, 9.652, 9.986], [-0.955, 9.68, 9.966], [-1.258, 3.933, 10.209], [-4.406, 10.671, 10.207], [0.893, 6.352, 10.365], [-6.365, 6.348, 10.345], [-6.613, 12.394, 10.549], [-3.457, 5.724, 10.518], [-4.15, 8.141, 11.093], [-1.013, 1.402, 11.199], [-8.482, 7.402, 11.306], [-1.218, 7.483, 11.297], [-6.351, 9.88, 11.693], [-3.21, 3.176, 11.674], [0.674, 4.061, 11.856], [-2.442, 10.774, 11.74], [-1.226, 3.172, 12.251], [-4.36, 9.865, 12.162], [-8.2, 9.269, 12.197], [-0.921, 9.377, 12.135], [-3.136, 6.735, 12.276], [4.084, 6.589, 12.344], [0.281, 6.18, 12.371], [-6.977, 6.098, 12.34], [-1.628, 5.304, 12.663], [-4.735, 11.953, 12.771], [2.237, 6.083, 12.939], [-4.987, 6.12, 12.823], [0.533, 1.754, 13.321], [-2.719, 8.601, 13.197], [-7.06, 7.834, 13.413], [0.114, 7.945, 13.414], [-3.492, 13.727, 15.051], [-4.192, 9.95, 15.13], [-11.099, 19.58, 14.693], [-6.332, 14.481, 15.007], [-7.034, 10.784, 14.967], [-9.13, 15.269, 14.801], [-9.825, 11.455, 15.068], [-11.889, 16.022, 15.086], [-8.263, 18.789, 14.677], [-4.663, 16.055, 15.051], [-5.158, 12.164, 14.834], [-1.86, 15.351, 14.95], [-7.41, 16.664, 15.154], [-8.028, 12.957, 14.91], [-10.121, 17.43, 15.145], [-10.774, 13.662, 15.12], [-2.53, 11.513, 15.157], [-13.485, 14.344, 14.994], [-3.194, 15.586, 16.988], [-3.907, 11.86, 17.028], [-4.589, 8.095, 16.945], [-5.975, 16.324, 17.05], [-6.644, 12.584, 16.953], [-8.739, 17.072, 17.037], [-9.404, 13.331, 17.002], [-11.492, 17.828, 17.04], [-12.192, 14.065, 17.012], [-4.929, 14.084, 16.989], [-5.626, 10.357, 17.021], [-2.157, 13.356, 17.022], [-7.692, 14.801, 17.022], [-8.382, 11.104, 17.025], [-10.45, 15.555, 17.037], [-7.006, 18.573, 17.046], [-13.224, 16.299, 17.082], [-9.761, 19.312, 16.992], [-3.543, 13.708, 19.011], [-4.242, 9.985, 19.011], [-11.144, 19.666, 19.011], [-6.31, 14.453, 19.011], [-7.009, 10.73, 19.011], [-9.076, 15.198, 19.011], [-9.776, 11.474, 19.011], [-11.843, 15.942, 19.011], [-8.377, 18.921, 19.011], [-4.577, 15.942, 19.011], [-5.276, 12.219, 19.011], [-1.81, 15.198, 19.011], [-7.343, 16.687, 19.011], [-8.043, 12.964, 19.011], [-10.11, 17.432, 19.011], [-10.81, 13.708, 19.011], [-2.509, 11.474, 19.011], [-13.576, 14.453, 19.011], [-3.193, 15.57, 21.003], [-3.892, 11.847, 21.003], [-4.592, 8.124, 21.003], [-5.96, 16.315, 21.003], [-6.659, 12.591, 21.003], [-8.727, 17.059, 21.003], [-9.426, 13.336, 21.003], [-11.494, 17.804, 21.003], [-12.193, 14.081, 21.003], [-4.926, 14.081, 21.003], [-5.626, 10.357, 21.003], [-2.16, 13.336, 21.003], [-7.693, 14.825, 21.003], [-8.392, 11.102, 21.003], [-10.46, 15.57, 21.003], [-6.994, 18.549, 21.003], [-13.227, 16.315, 21.003], [-9.76, 19.293, 21.003]]}, "structure_relaxed_by_DFT": {"cell_angstrom": [[4.165, 6.702, 0.0], [-10.368, 6.702, 0.0], [0.0, 0.0, 26.503]], "elements": ["O", "O", "O", "O", "O", "O", "O", "O", "Hf", "Hf", "Hf", "Hf", "Hf", "Hf", "Hf", "Hf", "O", "O", "O", "O", "O", "O", "O", "O", "O", "O", "O", "O", "O", "O", "O", "O", "Hf", "Hf", "Hf", "Hf", "Hf", "Hf", "Hf", "Hf", "O", "O", "O", "O", "O", "O", "O", "O", "O", "O", "O", "O", "O", "O", "O", "O", "Hf", "Hf", "Hf", "Hf", "Hf", "Hf", "Hf", "Hf", "O", "O", "O", "O", "O", "O", "O", "O", "Al", "Al", "Al", "Al", "Al", "Al", "Al", "Al", "Al", "Co", "Co", "Co", "Co", "Co", "Co", "Co", "Co", "Co", "Al", "Al", "Al", "Al", "Al", "Al", "Al", "Al", "Al", "Co", "Co", "Co", "Co", "Co", "Co", "Co", "Co", "Co", "Al", "Al", "Al", "Al", "Al", "Al", "Al", "Al", "Al", "Co", "Co", "Co", "Co", "Co", "Co", "Co", "Co", "Co", "Al", "Al", "Al", "Al", "Al", "Al", "Al", "Al", "Al", "Co", "Co", "Co", "Co", "Co", "Co", "Co", "Co", "Co"], "positions_angstrom": [[-7.062, 10.242, 5.5], [-3.96, 3.54, 5.5], [-1.061, 2.864, 5.762], [-4.162, 9.566, 5.762], [1.013, 5.406, 5.832], [-6.254, 5.406, 5.832], [-2.454, 6.222, 6.024], [-5.556, 12.924, 6.024], [2.962, 5.24, 6.432], [-4.305, 5.24, 6.432], [-0.739, 4.831, 6.506], [-3.841, 11.533, 6.506], [-6.043, 9.004, 6.684], [-2.942, 2.302, 6.684], [0.366, 1.568, 6.77], [-2.735, 8.27, 6.77], [-4.638, 7.376, 7.08], [2.629, 7.376, 7.08], [-7.951, 8.268, 7.152], [-0.684, 8.268, 7.152], [-5.757, 10.79, 7.614], [-2.656, 4.088, 7.614], [0.294, 3.426, 7.744], [-2.807, 10.128, 7.744], [-0.493, 5.786, 8.302], [-7.76, 5.786, 8.302], [2.439, 5.121, 8.471], [-4.828, 5.121, 8.471], [0.431, 0.906, 8.705], [-2.67, 7.608, 8.705], [-6.028, 8.54, 8.887], [1.239, 8.54, 8.887], [-7.93, 7.572, 9.251], [-0.664, 7.572, 9.251], [-4.538, 7.081, 9.336], [2.729, 7.081, 9.336], [0.58, 4.411, 9.484], [-6.686, 4.411, 9.484], [-6.365, 10.61, 9.609], [-3.215, 3.929, 9.621], [-8.262, 9.649, 9.967], [-0.957, 9.672, 9.948], [-1.255, 3.946, 10.176], [-4.404, 10.676, 10.18], [0.891, 6.354, 10.338], [-6.368, 6.35, 10.329], [-6.623, 12.385, 10.531], [-3.472, 5.716, 10.506], [-4.108, 8.158, 11.066], [-1.004, 1.417, 11.156], [-8.492, 7.388, 11.28], [-1.206, 7.466, 11.277], [-6.342, 9.823, 11.652], [-3.201, 3.148, 11.649], [0.678, 4.059, 11.831], [-2.44, 10.763, 11.703], [-1.221, 3.171, 12.277], [-4.352, 9.863, 12.172], [-8.201, 9.254, 12.169], [-0.913, 9.371, 12.124], [-3.128, 6.738, 12.26], [4.084, 6.607, 12.313], [0.259, 6.166, 12.347], [-6.995, 6.067, 12.356], [-1.66, 5.272, 12.609], [-4.774, 11.922, 12.692], [2.218, 6.134, 12.862], [-4.995, 6.176, 12.776], [0.519, 1.759, 13.284], [-2.67, 8.591, 13.186], [-7.094, 7.834, 13.389], [0.136, 7.939, 13.373], [-3.51, 13.721, 15.023], [-4.215, 9.96, 15.095], [-11.136, 19.592, 14.653], [-6.347, 14.493, 14.977], [-7.049, 10.78, 14.944], [-9.155, 15.265, 14.783], [-9.85, 11.445, 15.033], [-11.924, 16.021, 15.031], [-8.275, 18.781, 14.668], [-4.661, 16.052, 15.007], [-5.205, 12.191, 14.777], [-1.879, 15.354, 14.893], [-7.434, 16.651, 15.1], [-8.029, 12.945, 14.835], [-10.157, 17.438, 15.074], [-10.779, 13.644, 15.041], [-2.556, 11.515, 15.08], [-13.499, 14.327, 14.926], [-3.213, 15.58, 16.946], [-3.922, 11.859, 16.972], [-4.604, 8.091, 16.892], [-5.995, 16.319, 16.997], [-6.665, 12.588, 16.911], [-8.767, 17.08, 16.977], [-9.423, 13.337, 16.947], [-11.513, 17.83, 16.978], [-12.198, 14.065, 16.95], [-4.946, 14.083, 16.946], [-5.648, 10.354, 16.974], [-2.176, 13.358, 16.978], [-7.712, 14.803, 16.977], [-8.403, 11.104, 16.979], [-10.468, 15.559, 16.983], [-7.02, 18.567, 16.996], [-13.242, 16.296, 17.028], [-9.776, 19.312, 16.933], [-3.56, 13.71, 18.968], [-4.259, 9.986, 18.968], [-11.161, 19.667, 18.968], [-6.327, 14.454, 18.968], [-7.026, 10.731, 18.968], [-9.093, 15.199, 18.968], [-9.793, 11.476, 18.968], [-11.86, 15.944, 18.968], [-8.394, 18.922, 18.968], [-4.594, 15.944, 18.968], [-5.293, 12.22, 18.968], [-1.827, 15.199, 18.968], [-7.36, 16.688, 18.968], [-8.06, 12.965, 18.968], [-10.127, 17.433, 18.968], [-10.826, 13.71, 18.968], [-2.526, 11.476, 18.968], [-13.593, 14.454, 18.968], [-3.21, 15.571, 20.961], [-3.91, 11.848, 20.961], [-4.609, 8.125, 20.961], [-5.977, 16.316, 20.961], [-6.676, 12.593, 20.961], [-8.744, 17.061, 20.961], [-9.443, 13.337, 20.961], [-11.511, 17.805, 20.961], [-12.21, 14.082, 20.961], [-4.943, 14.082, 20.961], [-5.643, 10.359, 20.961], [-2.176, 13.337, 20.961], [-7.71, 14.827, 20.961], [-8.409, 11.103, 20.961], [-10.477, 15.571, 20.961], [-7.011, 18.55, 20.961], [-13.244, 16.316, 20.961], [-9.778, 19.295, 20.961]]}, "run_times": ["search of a film's placings with PET-MAD (144 atoms): 137 s on 16 vCPUs (AMD EPYC).", "r²SCAN+rVV10 relaxation of a slab, 5 runs (72 to 144 atoms): 51 to 285 s each on 16 vCPUs (AMD EPYC).", "r²SCAN+rVV10 levels of a slab (144 atoms): 78 s on 16 vCPUs (AMD EPYC)."]}